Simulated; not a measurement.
{"formula": "CoNi7Si8", "space_group": "P-1", "property": "surface energy and work function", "of": {"face": "(0 1 0)", "termination": "Si, with Ni at 0.31 Å, Si at 0.48 Å, Ni at 0.70 Å, Ni at 1.08 Å, Si at 1.26 Å and Co at 1.47 Å beneath it as cut"}, "method": {"name": "r²SCAN on a slab", "program": "dft", "known_error": "In our r²SCAN tests, work functions were 0.2 eV too low on average and up to 0.7 (37 faces of 16 crystals), and five elements' mean surface energies within 21% of measurement; compounds' are untested."}, "notes": ["The slab has no spin, so any moment that Co or Ni would take up at the face is left out.", "The surface stress is rough: in our test on one face of a metal, it went from 0.8 to 1.9 N/m with the mesh and the thickness.", "The cut isn't flat, but goes round some atoms.", "The cut breaks 24.2 Ni–Si (2.27 to 2.38 Å), 10.4 Ni–Ni (2.63 to 2.72 Å), 10.4 Si–Si (2.55 to 2.67 Å), 3.5 Co–Ni (2.65 Å) and 3.5 Co–Si (2.33 Å) bonds per nm², for the two new faces together.", "The slab is bare and stoichiometric. A learned potential (PET-OMat) chose its cut and starting positions, from which r²SCAN relaxed it. A reconstruction may have been missed, and no other thickness was tried.", "The remaining notes are on the crystal's structure and ground state.", "r²SCAN puts the magnetic metals Cr, Fe and Co too low in energy beside many of their compounds, so one that has been made can seem unstable, most of all where that element is among its competing phases."], "caution": "Some of these results are doubtful; see the notes after them.", "structure": {"cell": {"a": 7.584, "b": 7.594, "c": 8.358, "alpha": 114.41, "beta": 114.36, "gamma": 95.2}, "sites": [["Co", "2i", 0.0947, 0.2865, 0.374], ["Ni", "2i", 0.0367, 0.3459, 0.8735], ["Ni", "2i", 0.1533, 0.9639, 0.1242], ["Ni", "2i", 0.2126, 0.9029, 0.6225], ["Ni", "2i", 0.2856, 0.5969, 0.3752], ["Ni", "2i", 0.3476, 0.5366, 0.8774], ["Ni", "2i", 0.4047, 0.2145, 0.6269], ["Ni", "2i", 0.4658, 0.1552, 0.1263], ["Si", "2i", 0.0152, 0.4361, 0.6228], ["Si", "2i", 0.0686, 0.9912, 0.3747], ["Si", "2i", 0.1823, 0.265, 0.1284], ["Si", "2i", 0.2335, 0.8173, 0.873], ["Si", "2i", 0.262, 0.6828, 0.1252], ["Si", "2i", 0.3176, 0.2359, 0.8755], ["Si", "2i", 0.4259, 0.51, 0.6218], ["Si", "2i", 0.4865, 0.0684, 0.3751]], "relaxed_in": "r²SCAN", "starting_structure": "an ordered model of a disordered alloy, made by putting other elements into a structure from the Materials Project or the Crystallography Open Database and relaxing it with the learned potential PET-OMat", "slab": {"atoms": 64, "thickness_A": 13.1, "surface_cell": {"a": 7.58, "b": 8.36, "gamma": 65.6}}}, "values": {"surface_energy_J_per_m2": 2.01, "work_function_eV": 4.51, "tensile_surface_stress_averaged_over_directions_N_per_m": 1.0, "outer_atoms_move_out_from_slab_middle_A": {"Si": -0.67}}, "ground_state": {"method": "r²SCAN", "program": "dft", "energy_above_hull_meV_per_atom": 2, "magnetic_order": "none"}, "notes_on_the_results": {"notes": ["Relaxing forms new Si–Si bonds of 2.40 Å in place of severed ones.", "It moves Si atoms by up to 1.2 Å, so the values are of a face that has rearranged, and may no longer end as it was cut.", "Another cut of this face gives 2.01 J/m²."]}, "run_times": {"this_property": ["The learned potential PET-OMat, first guess at the structure, which DFT may not use (32 atoms): 16 s on 4 vCPUs (Intel Xeon).", "The learned potential PET-OMat, screening and relaxations of candidate slabs, 4 runs (at most 112 atoms): from 44 s (1 face) to 3.5 min (14 faces) on 16 vCPUs, summing to 6.5 min.", "r²SCAN relaxation in a fixed cell, 6 runs (64 atoms, 25 k-points, cell with vacuum): from 76 s (5 steps) to 2.8 min (6 steps) on 16 vCPUs (AMD EPYC), summing to 10 min.", "r²SCAN single point, 9 runs: from 91 s (32 atoms, 560 k-points) to 3.5 min (64 atoms, 56 k-points, cell with vacuum) on 16 vCPUs (AMD EPYC), summing to 20 min.", "Together these used 9.9 vCPU-hours.", "These runs were for 6 cuts of its faces together."]}}